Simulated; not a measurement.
{"material": "amorphous Si₄₀B₃₉Al₂₁ oxynitride with 19% N", "family": "silicate glasses and oxynitrides", "design": {"base": "Si", "second": "B", "second_percent": 39, "third": "Al", "third_percent": 21, "fourth": null, "fourth_percent": 0, "nitrogen": 19}, "nominal_atomic_percent": {"Al": 8.23, "B": 15.28, "N": 11.56, "O": 49.27, "Si": 15.67}, "method": "One cell of this glass, which learned potentials quenched from the melt and DFT then relaxed. One cell's values scatter about the glass's. Springs kept the hot anions from pairing. So fast a quench leaves more disorder than a real glass has, and the composition may really crystallise or unmix. VASP then calculated the cells in r²SCAN+rVV10 at one k-point, without spin. A cell counts as relaxed if no force is over 0.15 eV/Å. A learned potential proposes how the ions follow a strain or a field, and directions in which it slides are pinned. That can leave one cell's modulus a fifth too high. The moduli are Voigt's averages, an upper bound. Neighbours are counted within 1.32 times the cation's usual distance to its three nearest anions, and their means are over the cations. The mean bond length averages each kind of bond's median. The formation energy is from the elements' crystals and molecules, whose runs had their own cutoff and k-meshes, with no correction. The electrons' responses are plain r²SCAN's. The spectrum is of independent electrons on a finer mesh, with the empty bands raised by HSE06's shift. Tauc's line is fitted where α is 30,000 to 200,000 per cm, and no gap is given where it ends well below the cells' lowest transitions. The index is at 633 nm, from ε∞ in a finite field, with that spectrum's dispersion.", "check_against_measurements": {"summary": "Against measurements on dense films and bulk glasses of oxides and oxynitrides, this method's mean error, and its root-mean-square error in a change, were: density 1% low and 5% (45 cases); Young's modulus 18% low and 21% (29 cases); index 1% high and 3% (34 cases); dielectric constant κ 3% low and 37% (76 cases); Tauc gap 13% low and 23% (31 cases, and 1 with no value). Over amorphous materials of all sorts, they were 1% high and 2% for 50 bond lengths, and 1% high and 13% for 53 coordination numbers. No formation energy or thermal conductivity was compared.", "properties": {"density": {"bar": "met", "least_change_taken_as_resolved": "12%"}, "Young's modulus": {"bar": "missed, with an error in a change of 21% (23% among films), against a bar of 11% and 64% for predicting no change", "least_change_taken_as_resolved": "26%"}, "refractive index": {"bar": "missed, with an error in a change of 4.1% among films, against a bar of 3.5% and 19% for predicting no change", "least_change_taken_as_resolved": "7%"}, "dielectric constant κ": {"bar": "missed, with an error in a change of 37% (45% among films), against a bar of 15% and 90% for predicting no change", "least_change_taken_as_resolved": "57%"}, "Tauc gap": {"bar": "missed, with an error in a change of 23%, against a bar of 9% and 39% for predicting no change", "least_change_taken_as_resolved": "26%"}, "mean bond length": {"bar": "missed, with an error in a change of 2.7% among films, against a bar of 2% and 22% for predicting no change", "least_change_taken_as_resolved": "4%"}, "mean coordination number": {"bar": "missed, with an error in a change of 13% (15% among films), against a bar of 10% and 69% for predicting no change", "least_change_taken_as_resolved": "17%"}}}, "caution": "Some of these results are doubtful; see the notes after them.", "atoms_in_the_cell": {"Al": 9, "B": 15, "N": 12, "O": 50, "Si": 16}, "density_g_per_cm3": 2.247, "youngs_modulus_gpa": 63.042, "mean_coordination": 3.55, "mean_bond_length_angstrom": 1.598, "formation_energy_ev_per_atom": -2.443, "static_dielectric_constant": 4.658, "refractive_index": 1.571, "tauc_gap_ev": 6.107, "bulk_modulus_gpa": 49.483, "shear_modulus_gpa": 24.479, "electronic_dielectric_constant": 2.43, "hse06_gap_between_levels_at_gamma_ev": 4.941, "failures": [], "structure_from_the_learned_potential": {"cubic_cell_side_angstrom": 11.078, "positions_angstrom": {"Al": [[10.089, 9.408, 1.541], [5.129, 9.356, 0.133], [5.456, 2.782, 6.105], [4.243, 4.548, 10.629], [4.501, 7.706, 8.755], [4.216, 1.354, 0.38], [1.883, 2.805, 0.223], [8.044, 1.437, 6.689], [1.166, 3.909, 7.286]], "B": [[8.931, 5.783, 10.058], [6.422, 0.6, 4.499], [7.976, 4.286, 6.329], [2.449, 0.19, 7.166], [6.89, 9.046, 8.881], [3.056, 9.787, 5.398], [2.513, 1.357, 2.707], [9.041, 0.969, 9.225], [0.742, 7.524, 2.967], [9.931, 0.919, 4.628], [10.446, 6.859, 5.023], [6.21, 7.11, 3.719], [7.175, 4.572, 10.937], [6.427, 10.493, 6.792], [3.918, 6.749, 0.123]], "N": [[8.432, 4.974, 10.954], [4.227, 10.821, 10.678], [9.365, 6.614, 9.096], [0.601, 6.869, 4.3], [6.604, 0.409, 5.95], [3.06, 0.749, 8.353], [0.367, 8.897, 2.701], [3.538, 5.607, 0.855], [3.623, 2.802, 10.294], [1.038, 10.823, 7.234], [2.594, 5.012, 3.493], [9.593, 0.805, 6.029]], "O": [[3.438, 9.075, 8.705], [7.287, 3.046, 6.405], [2.059, 0.103, 2.882], [0.289, 2.42, 7.191], [8.027, 1.132, 8.378], [9.036, 1.355, 10.487], [0.53, 1.943, 10.71], [2.819, 2.227, 3.711], [1.282, 6.764, 1.947], [6.774, 10.899, 3.515], [10.916, 0.16, 4.095], [6.416, 9.645, 1.19], [3.213, 11.006, 6.061], [9.258, 4.502, 3.212], [10.482, 11.031, 1.052], [9.202, 1.879, 3.943], [8.666, 9.399, 2.532], [5.3, 6.658, 4.62], [10.273, 0.395, 8.66], [1.173, 4.606, 5.718], [6.37, 9.603, 7.671], [2.905, 6.596, 5.714], [9.736, 8.429, 0.094], [8.84, 4.643, 7.305], [7.414, 2.981, 2.388], [5.487, 1.471, 1.537], [10.736, 8.874, 8.719], [4.266, 3.722, 5.321], [5.981, 4.223, 10.864], [1.904, 9.481, 4.772], [9.913, 2.55, 1.523], [5.9, 1.868, 4.269], [5.935, 8.509, 9.669], [7.683, 5.006, 5.244], [10.316, 6.737, 6.411], [9.264, 6.908, 4.313], [5.032, 2.47, 7.75], [4.062, 8.027, 0.449], [4.843, 3.692, 2.776], [2.679, 3.54, 7.982], [1.402, 4.181, 1.127], [0.202, 5.008, 8.244], [8.203, 9.077, 9.056], [2.756, 1.733, 1.388], [4.294, 6.293, 9.845], [1.53, 10.309, 9.919], [4.121, 8.937, 5.464], [7.073, 6.215, 3.083], [4.988, 7.162, 7.206], [6.324, 8.434, 3.513]], "Si": [[9.536, 8.282, 9.623], [8.346, 5.654, 3.9], [0.456, 10.262, 8.747], [3.594, 3.692, 3.854], [10.896, 0.942, 7.079], [10.332, 1.405, 0.444], [0.993, 10.175, 3.603], [1.816, 5.758, 4.837], [4.33, 7.326, 5.748], [10.029, 5.76, 7.658], [7.108, 9.542, 2.612], [2.18, 5.394, 1.854], [3.61, 2.379, 8.553], [5.911, 2.503, 2.647], [3.135, 10.487, 9.468], [8.994, 2.962, 2.748]]}}, "structure_relaxed_by_dft": {"cubic_cell_side_angstrom": 11.043, "positions_angstrom": {"Al": [[10.066, 9.386, 1.537], [5.118, 9.316, 0.133], [5.444, 2.802, 6.071], [4.245, 4.534, 10.584], [4.49, 7.666, 8.725], [4.213, 1.349, 0.375], [1.884, 2.798, 0.2], [7.992, 1.415, 6.677], [1.144, 3.887, 7.269]], "B": [[8.905, 5.744, 10.031], [6.389, 0.611, 4.472], [7.964, 4.269, 6.31], [2.453, 0.197, 7.134], [6.867, 9.025, 8.859], [3.062, 9.761, 5.382], [2.516, 1.353, 2.699], [8.985, 0.937, 9.201], [0.73, 7.505, 2.958], [9.885, 0.911, 4.612], [10.405, 6.867, 5.017], [6.196, 7.081, 3.694], [7.169, 4.521, 10.948], [6.354, 10.426, 6.73], [3.898, 6.721, 0.133]], "N": [[8.427, 4.919, 10.922], [4.227, 10.784, 10.643], [9.312, 6.6, 9.068], [0.588, 6.861, 4.289], [6.56, 0.394, 5.91], [3.056, 0.745, 8.326], [0.364, 8.876, 2.701], [3.512, 5.58, 0.846], [3.617, 2.789, 10.254], [1.044, 10.783, 7.214], [2.574, 5.016, 3.483], [9.545, 0.772, 6.007]], "O": [[3.429, 9.038, 8.663], [7.267, 3.034, 6.38], [2.089, 0.093, 2.894], [0.269, 2.4, 7.17], [7.967, 1.084, 8.358], [8.995, 1.344, 10.463], [0.526, 1.953, 10.635], [2.816, 2.236, 3.693], [1.262, 6.746, 1.931], [6.712, 10.886, 3.469], [10.898, 0.198, 4.064], [6.421, 9.583, 1.17], [3.224, 10.993, 6.026], [9.253, 4.491, 3.218], [10.486, 10.99, 1.02], [9.125, 1.864, 3.936], [8.66, 9.424, 2.548], [5.27, 6.629, 4.582], [10.224, 0.365, 8.636], [1.138, 4.596, 5.707], [6.348, 9.583, 7.658], [2.886, 6.581, 5.72], [9.7, 8.378, 0.119], [8.819, 4.621, 7.295], [7.4, 3.011, 2.344], [5.468, 1.474, 1.54], [10.71, 8.826, 8.705], [4.248, 3.743, 5.306], [5.965, 4.191, 10.89], [1.906, 9.443, 4.769], [9.909, 2.528, 1.534], [5.9, 1.905, 4.251], [5.915, 8.467, 9.642], [7.668, 5.0, 5.23], [10.27, 6.733, 6.405], [9.22, 6.919, 4.302], [5.032, 2.474, 7.714], [4.038, 8.004, 0.438], [4.825, 3.71, 2.753], [2.666, 3.524, 7.944], [1.386, 4.155, 1.121], [0.205, 4.992, 8.245], [8.178, 9.078, 9.056], [2.742, 1.724, 1.371], [4.297, 6.253, 9.806], [1.528, 10.267, 9.901], [4.135, 8.912, 5.456], [7.053, 6.184, 3.05], [5.003, 7.12, 7.18], [6.332, 8.409, 3.51]], "Si": [[9.501, 8.249, 9.607], [8.328, 5.648, 3.885], [0.459, 10.217, 8.723], [3.582, 3.707, 3.841], [10.852, 0.917, 7.052], [10.311, 1.404, 0.428], [0.994, 10.148, 3.601], [1.795, 5.751, 4.832], [4.322, 7.292, 5.732], [9.996, 5.75, 7.651], [7.095, 9.527, 2.605], [2.152, 5.377, 1.845], [3.609, 2.369, 8.517], [5.901, 2.525, 2.631], [3.13, 10.449, 9.442], [8.975, 2.955, 2.743]]}}, "notes_on_the_results": {"known_limit": "Over the 6 cells of amorphous Si₄₀B₃₉Al₂₁ oxynitride with 19% N, 8 of the 92 B atoms have only two neighbours. The learned potential's fast quench often leaves such atoms, so boron's coordination here, and the properties that depend on it, needn't be a real glass's."}, "run_times": ["melt and quench on the learned potential PET-MAD-S 1.6 (with VASP's single points, to correct its pressure), 6 runs (97 to 102 atoms): 5,356 to 5,722 s each on 4 vCPUs (AMD EPYC).", "r²SCAN+rVV10 relaxation in VASP, 6 runs (97 to 102 atoms): 236 to 375 s each on 16 vCPUs (AMD EPYC, Intel Xeon).", "r²SCAN response to a field in VASP, 4 runs (97 to 102 atoms): 510 to 1,315 s each on 16 vCPUs (AMD EPYC, Intel Xeon).", "r²SCAN+rVV10 force constants in VASP, 4 runs (97 to 102 atoms): 432 to 638 s each on 16 vCPUs (AMD EPYC, Intel Xeon).", "r²SCAN+rVV10 elastic constants in VASP, 5 runs (97 to 102 atoms): 556 to 844 s each on 16 vCPUs (AMD EPYC, Intel Xeon).", "HSE06 levels in VASP, 4 runs (97 to 102 atoms): 74 to 162 s each on 16 vCPUs (AMD EPYC, Intel Xeon).", "r²SCAN optical spectrum in VASP, 4 runs (97 to 102 atoms): 432 to 565 s each on 16 vCPUs (AMD EPYC).", "r²SCAN+rVV10 elastic constants in VASP, with no result: 592 s on 16 vCPUs (AMD EPYC)."]}